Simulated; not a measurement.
{"formula": "La2CoRh", "space_group": "Amm2", "property": "relaxed structure and formation energy", "method": {"name": "r²SCAN", "program": "dft", "known_error": "On magnetic metals in our tests, it missed measured formation enthalpies by 0.08 eV per atom and volumes by 2% on average. Its competing phases and elements may have used any of our builds. Put on one zero, their energies agreed within 0.13 meV per atom in nine of ten, but about one magnetic run in fifty ended in another state."}, "notes": ["A learned potential took the relaxation's first steps, and DFT finished it. No distortion of lower symmetry was looked for, except any that an order of spins or orbitals brings, so the crystal may be unstable against one.", "The hull is built from a list of measured and predicted phases of these elements, in the same method. Most of those were relaxed by a learned potential and then loosely by DFT, which in a few left the potential's cell as it was.", "In our tests the cohesive energies of 22 transition metals missed by 0.4 eV per atom on average, and a compound carries its elements' errors in proportion.", "The states at the Fermi level are averaged over about 0.1 eV.", "A label such as La1 counts that element's sites, in the structure's order.", "The formation energy is relative to double hcp La, ferromagnetic fcc Co (lower in r²SCAN than its usual form) and fcc Rh.", "r²SCAN puts the magnetic metals Cr, Fe and Co too low in energy beside many of their compounds, so one that has been made can seem unstable, most of all where that element is among its competing phases. In our tests, the formation energies of CoSb, Co₂P, Zr₂Co, HfCo₂, FeGe, FeSi and Cr₃Si lay about 0.1 to 0.2 eV per atom above measured ones, but those of Pt's alloys with Cr or Fe (CrPt₃, FePt, FePt₃ and Fe₃Pt) lay about as far below.", "r²SCAN can give a metal moments that are too large, or that the real one lacks, and can choose the wrong order."], "structure": {"cell": {"a": 4.048, "b": 4.042, "c": 11.799}, "sites": [["La", "2a", 0, 0, 0], ["La", "2b", 0.5, 0, 0.2733], ["Co", "2a", 0, 0, 0.7018], ["Rh", "2b", 0.5, 0, 0.5569]], "relaxed_in": "r²SCAN", "before_relaxation": {"source": "a calculated one from the Alexandria database", "space_group": "Amm2", "cell": {"a": 4.043, "b": 3.97, "c": 11.47}, "sites": [["La", "2a", 0, 0, 0], ["La", "2b", 0.5, 0, 0.2783], ["Co", "2a", 0, 0, 0.7197], ["Rh", "2b", 0.5, 0, 0.5642]]}}, "values": {"formation_energy_eV_per_atom": -0.329, "energy_above_hull_meV_per_atom": 133, "cohesive_energy_eV_per_atom": 4.84, "band_gap_eV": 0.0, "states_at_fermi_level_per_eV_per_atom": 0.56, "unenhanced_sommerfeld_coefficient_mJ_per_K2_per_mol_of_atoms": 1.32, "density_g_per_cm3": 7.56, "volume_Å3_per_atom": 24.13, "magnetic_order": "antiferromagnetic", "kind_of_order_is_decided_in_this_method": true, "net_moment_μB_per_formula_unit": 0.0, "dimensions_of_bonding": 3, "is_polar": true, "nearest_neighbours_Å": {"Co–Rh": 2.65, "La–Rh": 2.94, "La–Co": 2.98}, "neighbours": {"La1": "4 Rh at 2.94 Å, 3 Co (2 at 3.12 and 1 at 3.52 Å) and 6 La (2 at 3.81 and 4 at 3.92 Å)", "La2": "4 Co at 2.98 Å, 3 Rh (2 at 3.26 and 1 at 3.35 Å) and 6 La (2 at 3.81 and 4 at 3.92 Å)", "Co": "2 Rh at 2.65 Å (100° apart) and 7 La (4 at 2.98, 2 at 3.12 and 1 at 3.52 Å)", "Rh": "2 Co at 2.65 Å (100° apart) and 7 La (4 at 2.94, 2 at 3.26 and 1 at 3.35 Å)"}, "lowest_mixture_of_other_formulas": [{"formula": "La7Rh3", "space_group": "P6_3mc", "share_of_atoms": 0.417, "formation_energy_eV_per_atom": -0.572, "structure_is_from": "the Materials Project"}, {"formula": "La5Rh3", "space_group": "P-1", "share_of_atoms": 0.333, "formation_energy_eV_per_atom": -0.67, "structure_is_from": "Alexandria"}, {"formula": "Co", "share_of_atoms": 0.25}], "energy_above_that_mixture_meV_per_atom": 133}, "notes_on_the_results": {"notes": ["Another structure of this formula, one built by analogy in space group Fm-3m, lies 21 meV per atom above the crystal."]}, "run_times": {"relaxation_and_ground_state": ["The learned potential PET-OMat, first guess at the structure, which DFT may not use (4 atoms): 9 s on 4 vCPUs (Intel Xeon).", "r²SCAN single point, 9 runs: from 7 s (4 atoms, 336 k-points, light settings) to 40 s (8 atoms, 168 k-points, spin-polarised, light settings) on 4 vCPUs (AMD EPYC), summing to 3.3 min.", "r²SCAN single point, 4 runs (spin-polarised): from 15 s (8 atoms, 192 k-points, light settings) to 2.1 min (16 atoms, 576 k-points) on 16 vCPUs (AMD EPYC), summing to 3.8 min.", "r²SCAN relaxation, 4 runs (spin-polarised): from 19 s (4 atoms, 400 k-points, 8 steps) to 53 s (16 atoms, 135 k-points, 5 steps) on 16 vCPUs (AMD EPYC), summing to 2.5 min.", "r²SCAN single point with band energies (8 atoms, 1,152 k-points, bands at 193 k-points, spin-polarised): 77 s on 16 vCPUs (AMD EPYC).", "Together these used 2.2 vCPU-hours."]}}